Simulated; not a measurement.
{"formula": "BaWO4", "space_group": "I4_1/a", "property": "a first look at the phonon spectrum and its stability", "method": {"name": "harmonic phonons in a learned potential, starting from the crystal as relaxed in r²SCAN", "program": "the learned potential PET-OMat", "settings": {"potential": "PET-OMat"}, "run_in": "PET-OMat", "by_quantity": ["standard entropy: PET-OMat, harmonic, on a structure that the potential relaxed and DFT didn't, at 298 K", "heat capacity: PET-OMat, harmonic, at constant volume, on a structure that the potential relaxed and DFT didn't, at 298 K", "highest phonon at Γ without LO–TO splitting: PET-OMat, harmonic, on a structure that the potential relaxed and DFT didn't"], "in_general": "The potential, and not DFT, relaxes the crystal. Force constants come from moving each atom in a supercell. A potential has no electric fields or spins, so the LO–TO splitting is missing. In PET-MAD, 14 of 217 non-magnetic crystals known at room temperature have imaginary modes, and nine in ten of the stable ones' entropies lie within 8% of measured ones (CRC Handbook; Robie and Hemingway, 1995). The potential gives the forces, and no DFT is run. Our own scripts relax the crystal, and find the force constants and frequencies at the calculated wavevectors. phonopy interpolates, and the scripts sum over its modes."}, "notes": ["Dispersion: every mode's frequency in cm⁻¹ along three lines from Γ, in the reciprocal axes of the conventional cell, up to the wave that doubles the primitive cell. A point with * is interpolated."], "structure": {"origin_choice": 2, "cell": {"a": 5.644, "c": 12.687}, "sites": [["Ba", "4a", 0, 0.25, 0.125], ["W", "4b", 0, 0.25, 0.625], ["O", "16f", 0.125, 0.0196, 0.7036]], "relaxed_in": "r²SCAN", "starting_structure": "a calculated one from the Materials Project"}, "values": {"has_no_imaginary_phonon_by_a_learned_potential": true, "lowest_optical_phonon_at_Γ_(negative_if_imaginary)_by_a_learned_potential_in_cm⁻¹": 59, "highest_phonon_at_Γ_without_the_LO_shift_by_a_learned_potential_in_cm⁻¹": 869, "lowest_phonon_among_the_waves_that_double_the_cell_(negative_if_imaginary)_by_a_learned_potential_in_cm⁻¹": 41, "most_imaginary_phonon_(negative_or_0_if_there_is_none)_by_a_learned_potential_in_cm⁻¹": 0, "top_of_the_phonon_spectrum_by_a_learned_potential_in_cm⁻¹": 876, "mean_phonon_frequency_by_a_learned_potential_in_cm⁻¹": 319, "ratio_of_the_lowest_phonon_gap's_upper_edge_to_its_lower_(1_if_there_is_no_gap)_by_a_learned_potential": 1.24, "zero-point_energy_by_a_learned_potential_in_meV_per_atom": 59.4, "vibrational_entropy_at_298_K_by_a_learned_potential_in_J/(K·mol_of_atoms)": 27.3, "harmonic_heat_capacity_at_298_K_by_a_learned_potential_in_J/(K·mol_of_atoms)": 19.7}, "notes_on_the_results": {"notes": ["Harmonic phonons in the learned potential PET-OMat, which learned PBE, from moving each atom in a supercell at least 11 Å across. The potential itself relaxed the crystal, to 17.67 Å³ per atom, and every value here is for that structure, which DFT didn't relax. The potential has no electric fields, so a polar insulator's LO–TO splitting is missing, and the top of its spectrum may be too low. PET-OMat learned the oxides and fluorides of W with a Hubbard U.", "Stability: no mode is imaginary at the wavevectors that were calculated, and the interpolation finds none between them, though it can miss a weak instability to a uniform strain.", "At Γ the optical modes are at 59, 74 (×2), 93 (×2), 100 (×2), 105, 119, 123 (×2), 150, 184 (×2), 194, 241, 278 (×2), 303, 303, 328 (×2), 329, 355, 358, 763 (×2), 765, 772 (×2), 792, 867 and 869 cm⁻¹. The whole spectrum's top is 876 cm⁻¹.", "On the zone's boundary, where a wave doubles the cell, the lowest mode at each point is 41 cm⁻¹ at q = (0, 0, 1), 45 cm⁻¹ at q = (1/2, 0, 1/2) and 50 cm⁻¹ at q = (1/2, 1/2, 0). The softest has 51% of its kinetic energy on W, 30% on Ba and 18% on O, and moves the atoms mostly perpendicular to c. Here q is in the reciprocal axes of the conventional cell.", "Branches, with each element's share of their kinetic energy: 18 from 0 to 195 cm⁻¹ (40% O, 33% Ba, 27% W); 10 from 241 to 360 cm⁻¹ (95% O); 6 from 757 to 849 cm⁻¹ (88% O, 12% W); 2 from 866 to 876 cm⁻¹ (100% O). The widest gap between them spans 397 cm⁻¹. The lowest gap runs from 195 to 241 cm⁻¹, and the frequency of its upper edge is 1.24 times that of its lower edge.", "The mean frequency is 319 cm⁻¹. By element it is 94 for Ba, 177 for W and 411 for O. At 298 K the root-mean-square displacement along one axis, averaged over all directions, is 0.101 Å for Ba, 0.099 Å for W and 0.127 Å for O.", "The zero-point energy is 59.4 meV per atom, and the vibrational free energy, with it, is 15 meV per atom at 298 K, −96 at 600 K and −299 at 1000 K. At 298 K the entropy is 27.3 and the heat capacity at constant volume 19.7 J/(K·mol of atoms), which is 79% of 3R. These leave out anharmonicity, thermal expansion and any part of the electrons or spins.", "Along (ζ, 0, 0), ζ = 0: 0 (×3), 59, 74 (×2), 93 (×2), 100 (×2), 105, 119, 123 (×2), 150, 184 (×2), 194, 241, 278 (×2), 303 (×2), 328 (×2), 329, 355, 358, 763 (×2), 765, 772 (×2), 792, 867, 869; ζ = 1/2*: 43, 56, 62, 65, 75, 82, 83, 89, 99, 103, 108, 118, 145, 153, 162, 162, 174, 184, 261, 283, 286, 308, 308, 324, 333, 336, 341, 348, 762, 765, 770, 777, 789, 845, 868, 872; ζ = 1: 41 (×2), 57 (×2), 71 (×2), 84 (×2), 108 (×2), 112 (×2), 142 (×2), 159 (×2), 159 (×2), 281 (×2), 303 (×2), 317 (×2), 331 (×2), 354 (×2), 760 (×2), 775 (×2), 825 (×2), 871 (×2).", "Along (ζ, ζ, 0), ζ = 0: as above; ζ = 1/4*: 30, 37, 59, 67, 70, 74, 83, 94, 95, 99, 113, 122, 131, 152, 159, 169, 179, 195, 246, 277, 282, 308, 314, 321, 326, 331, 344, 360, 764, 766, 775, 775, 785, 807, 868, 873; ζ = 1/2: 50 (×2), 64 (×2), 76 (×2), 80 (×2), 100 (×2), 115 (×2), 143 (×2), 162 (×2), 179 (×2), 267 (×2), 297 (×2), 324 (×2), 332 (×2), 346 (×2), 768 (×2), 779 (×2), 807 (×2), 870 (×2).", "Along (0, 0, ζ), ζ = 0: as above; ζ = 1/2*: 26 (×2), 51, 64, 66 (×2), 88 (×2), 104 (×2), 110, 115, 131 (×2), 148, 175 (×2), 182, 267, 279 (×2), 310, 310, 323, 330 (×2), 354, 358, 761 (×2), 774 (×2), 795, 806, 867, 874; ζ = 1: 41 (×2), 57 (×2), 71 (×2), 84 (×2), 108 (×2), 112 (×2), 142 (×2), 159 (×2), 159 (×2), 281 (×2), 303 (×2), 317 (×2), 331 (×2), 354 (×2), 760 (×2), 775 (×2), 825 (×2), 871 (×2)."]}, "run_times": {"this_calculation": ["The learned potential PET-OMat, relaxation, and finite-displacement phonons in a supercell (96 atoms, 72 displacements): 25 s on 4 vCPUs (AMD EPYC).", "phonopy, phonon spectrum and thermal properties from given force constants (12 atoms): 3 s on 4 vCPUs (AMD EPYC).", "phonopy, phonon dispersion from given force constants (12 atoms): 2 s on 4 vCPUs (AMD EPYC).", "Together these used 2.0 vCPU-minutes."]}}